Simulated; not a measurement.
{"formula": "LaCoRuO6", "space_group": "P312", "property": "magnetic ordering temperature, exchange couplings and magnons", "method": {"name": "r²SCAN linear response, with a classical Monte Carlo", "program": "The DFT code and UppASD 6.0.2"}, "notes": ["These values belong to the calculated collinear order, which may well not be the real one, and another order would have others.", "The spins are turned slightly, with all the electrons free to relax, and the energy is mapped on E = −Σ J e·e over pairs of unit vectors, so a positive J favours parallel spins.", "The response leaves out the U with which the crystal was relaxed.", "The Curie–Weiss temperature is much rougher than an ordering temperature, and can have the wrong sign where couplings compete.", "A coupling's neighbours are the number of such pairs that an atom of its first site has, on average.", "The remaining notes are on the crystal's structure and ground state.", "r²SCAN+U can choose the wrong magnetic order, or give one to a crystal that really has none."], "caution": "Some of these results are doubtful; see the notes after them.", "values": {"curie_temperature_K": 139, "mean_field_temperature_K": 211, "curie_weiss_temperature_K": 36, "model_keeps_the_order": true, "magnon_bandwidth_meV": 287, "spin_wave_stiffness_meV_Å2": 256, "exchange_stiffness_pJ_per_m": 1.8, "mean_spins_with_what_they_induce_μB": {"Co": 0.29, "Ru": 2.29}, "chief_couplings": [{"pair": "Co–Ru", "distance_Å": 2.9, "neighbours": 3, "spins": "opposed", "J_meV": -14.7}, {"pair": "Co–Ru", "distance_Å": 7.76, "neighbours": 6, "spins": "opposed", "J_meV": -0.4}, {"pair": "Co–Co", "distance_Å": 5.03, "neighbours": 6, "spins": "parallel", "J_meV": -1.3}, {"pair": "Ru–Ru", "distance_Å": 5.03, "neighbours": 6, "spins": "parallel", "J_meV": 1.9}, {"pair": "Ru–Ru", "distance_Å": 5.15, "neighbours": 2, "spins": "parallel", "J_meV": -1.7}, {"pair": "Ru–Ru", "distance_Å": 7.2, "neighbours": 6, "spins": "parallel", "J_meV": 1.4}, {"pair": "Ru–Ru", "distance_Å": 7.2, "neighbours": 6, "spins": "parallel", "J_meV": 0.6}]}, "structure": {"cell": {"a": 5.029, "c": 5.155}, "sites": [["La", "1a", 0, 0, 0], ["Co", "1d", "1/3", "2/3", 0.5], ["Ru", "1f", "2/3", "1/3", 0.5], ["O", "6l", 0.0047, 0.3802, 0.7054]], "relaxed_in": "r²SCAN+U (U = 2.3 eV on Co)", "starting_structure": "a calculated one from the Alexandria database"}, "ground_state": {"method": "r²SCAN+U", "program": "dft", "energy_above_hull_meV_per_atom": 39, "magnetic_order": "ferromagnetic"}, "notes_on_the_results": {"notes": ["An oxide or a halide without a gap is often a false metal, whose couplings can be far from the real crystal's.", "In this calculation it is a metal. The moment on O (0.11 μB) counts as induced, and not as a spin. Induced moments are by Hirshfeld's partitioning.", "All of one atom's couplings add up to: Co +37.8, Ru +66.7 meV. In such a sum each counts as positive where it favours this order. The model fades them out between 12 and 24 Å, and each sum is of the faded ones, though the chief couplings are given whole. In the model, parallel spins lie 46 meV per spin above this order, with the structure held.", "In the model this order is stable against every small turn, so no spiral, canting or other order lies lower.", "Pairs with the small moments of Co carry 79% of the couplings. Such moments change their size as they turn, which the model leaves out, so the temperatures are rough. In a ferrimagnet the Curie–Weiss temperature describes only the susceptibility far above the transition, and says little about the transition itself.", "The magnons are from linear spin-wave theory without anisotropy. Their stiffness is the geometric mean of three principal values that run from 170 to 310 meV Å². The higher magnons would be broadened by the electrons' spin flips.", "The response is on a k-mesh of 1,000 points, with a smearing of 0.1 eV.", "A metal's distant couplings converge slowly. In our test on 142 metals of up to 16 atoms, by the force theorem, a k-mesh 1.5 times as fine, with the couplings faded out by 36 Å, changed the mean-field temperature by a median 1%. It changed those stiffnesses and magnon speeds that we would give as values by a median 3%, and one in ten by over 14%, and it reversed the order's stability against small turns in 9 of the metals.", "The remaining notes are on the crystal's structure and ground state.", "The Ru ions lie on a symmetry axis and, by a rough count from the net moment, may have their d level partly filled. Uniform strains that split it led to no clearly lower state, but no run started from a Jahn–Teller distortion that alternates from ion to ion. So r²SCAN+U could have missed a gap that needs such a distortion, or an order of the orbitals or charges.", "The crystal comes out as a metal with its U, which suits insulators: a U favours moments, and an order of charges or orbitals that would open a gap can be missed.", "The ground state leaves out spin–orbit coupling, which is strong on Ru, and can change or remove the moments, and with them the order and any gap."]}, "run_times": {"this_property": ["r²SCAN single point (9 atoms, 150 k-points, spin-polarised, light settings): 22 s on 4 vCPUs (AMD EPYC).", "r²SCAN single point with exchange couplings (9 atoms, 10×10×10 k-mesh, spin-polarised): 31 min on 8 vCPUs (Intel Xeon).", "UppASD, classical Heisenberg Monte Carlo temperature scan with the model's ground state and spin waves (2 spins and 1,040 couplings per cell, supercells of some thousands of spins): 3.6 min on 2 vCPUs (Intel Xeon).", "Together these used 4.3 vCPU-hours."]}}